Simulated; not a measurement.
{"formula": "CrRh2Al8", "space_group": "Immm", "property": "plasma frequency and Fermi velocity", "method": {"name": "r²SCAN", "program": "The DFT code and BoltzTraP2 26.3.1", "known_error": "In our tests on 28 metals, its plasma frequencies missed the measured ones by 13% in the median and were mostly too high, most of all in the magnets Fe and FeSn, at 1.7 and 2.6 times the measured."}, "notes": ["BoltzTraP2 interpolated the bands from 300 irreducible k-points. The sums over the Fermi surface are at 300 K, without spin–orbit coupling. The plasma frequency is Drude's, unscreened. All electrons are taken to have one mean free path λ, which isn't calculated. Correlations that make electrons heavier are left out.", "These are the figures of the magnetic order that is given, and can change much with that order.", "The remaining notes are on the crystal's structure and ground state.", "r²SCAN puts the magnetic metals Cr, Fe and Co too low in energy beside many of their compounds, so one that has been made can seem unstable, most of all where that element is among its competing phases.", "r²SCAN can give a metal moments that are too large, or that the real one lacks, and can choose the wrong order."], "values": {"plasma_frequency_eV": 2.47, "rms_fermi_velocity_1e5_m_per_s": 4.55, "resistivity_times_mean_free_path_1e-16_ohm_m2": 40.1, "lowest_plasma_frequency_eV": 1.1, "highest_plasma_frequency_eV": 3.83, "resistivity_times_mean_free_path_along_best_axis_1e-16_ohm_m2": 18.3, "resistivity_times_mean_free_path_along_worst_axis_1e-16_ohm_m2": 154}, "structure": {"cell": {"a": 4.004, "b": 7.384, "c": 10.94}, "sites": [["Cr", "2a", 0, 0, 0], ["Rh", "4i", 0, 0, 0.2991], ["Al", "4h", 0, 0.1904, 0.5], ["Al", "4j", 0.5, 0, 0.1449], ["Al", "8l", 0, 0.2767, 0.1585]], "relaxed_in": "r²SCAN", "starting_structure": "a calculated one from the Alexandria database"}, "ground_state": {"method": "r²SCAN", "program": "dft", "energy_above_hull_meV_per_atom": 37, "magnetic_order": "antiferromagnetic"}, "notes_on_the_results": {"notes": ["The plasma frequency is 3.83 eV along a, 1.57 along c and 1.10 along b, with a root mean square of 2.47. On their own k-mesh, these sums have 0.17 states per eV and atom at the Fermi level.", "The resistivity times λ is 18.3 × 10⁻¹⁶ Ω m² along a, 73.8 along c and 154 along b, with a harmonic mean of 40.1."]}, "run_times": {"this_property": ["r²SCAN single point with band energies, 5 runs (22 atoms, 270 k-points, spin-polarised): from 22 s (bands at 54 k-points) to 45 s (bands at 320 k-points) on 16 vCPUs (AMD EPYC), summing to 2.8 min.", "BoltzTraP2, band interpolation and Boltzmann transport, 3 runs (22 atoms): from 3 s (12 bands, 54 irreducible k-points) to 5 s (16 bands, 300 irreducible k-points) on 4 vCPUs (AMD EPYC), summing to 11 s.", "Together these used 45 vCPU-minutes."]}}